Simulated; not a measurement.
{"formula": "BaBiCuSe3", "space_group": "P2_1/m", "property": "Bader charges", "method": {"name": "r²SCAN+rVV10, with Bader's analysis of the density", "program": "our DFT code", "known_error": "In our tests on over 100 crystals, our DFT code's and VASP's mean charges of an element differed by 0.01 e in the median, and by about 0.3 e at most, in perchlorates, where our DFT code's match a calculation with all the electrons."}, "notes": ["Sites are numbered by element in the order of the structure's list, and are given only where an element's atoms differ by 0.05 e or more.", "A Bader charge is not an oxidation state: in a salt it's usually smaller, and in an alloy it also counts how the atoms share the space.", "Our own script averages the atoms' charges, and gives any maximum of the density on a bond between two like atoms of a non-metal or metalloid to those atoms.", "The values leave out spin–orbit coupling.", "The remaining notes are on the crystal's structure and ground state.", "The ground state's two gaps alone don't show whether spin–orbit coupling has inverted the bands.", "r²SCAN+rVV10 puts Cu's and Ag's filled d levels too high, so such a compound's gap is typically 0.6 to 1.1 eV too narrow, and can close.", "With spin–orbit coupling a gap in r²SCAN+rVV10 is usually too narrow, unless the bands are inverted, so it needn't be nearer the real one than the gap without."], "caution": "The crystal's structure or ground state is in some doubt; see the notes after the results.", "structure": {"cell": {"a": 8.942, "b": 4.189, "c": 9.164, "beta": 104.28}, "sites": [["Ba", "2e", 0.1844, 0.25, 0.2452], ["Bi", "2e", 0.6685, 0.25, 0.1574], ["Cu", "2e", 0.0721, 0.25, 0.5795], ["Se", "2e", 0.1084, 0.25, 0.8645], ["Se", "2e", 0.5568, 0.25, 0.8248], ["Se", "2e", 0.7912, 0.25, 0.4789]], "relaxed_in": "r²SCAN+rVV10", "starting_structure": "a calculated one from the Alexandria database"}, "values": {"mean_charges_e": {"Ba": 1.43, "Bi": 1.22, "Cu": 0.32, "Se": -0.99}, "charges_of_unlike_sites_e": {"Se1": -1.04, "Se2": -0.99, "Se3": -0.94}, "mean_basin_volumes_Å3": {"Ba": 27.1, "Bi": 22.9, "Cu": 14.1, "Se": 33.4}}, "ground_state": {"method": "r²SCAN+rVV10", "program": "our DFT code", "energy_above_hull_meV_per_atom": 14, "magnetic_order": "none"}, "notes_on_the_results": {"notes": ["The remaining notes are on the crystal's structure and ground state.", "The crystal lies 14 meV per atom above another structure of this formula, one built by analogy with a form of BaLaCuSe₃, in space group Pnma."]}, "run_times": {"this_property": ["Our DFT code, r²SCAN+rVV10 single point with Bader charges (12 atoms, 120 k-points): 18 s on 16 vCPUs (AMD EPYC)."]}}